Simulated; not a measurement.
{"step": "H2O* + O* → 2 OH*", "face": "C54-TiSi₂(111)", "about": "Part of a network of reactions for the thermal atomic layer deposition of TiSi2 on itself. The slab was cut from the crystal at rev-vdW-DF2's lattice (a = 4.805, b = 8.267, c = 8.541 Å), and is 6.9 Å thick, with its lowest 42% of atoms held and Si outermost. In rev-vdW-DF2 it had the lowest surface energy of 26 endings of 9 low-index faces that aren't polar, each in its smallest cell, at chemical potentials midway between those of the film's equilibria with its two neighbouring solids. In rev-vdW-DF2's tests of this slab with Cl, CO and an adatom, a finer k-mesh than the energies' moved an energy of adsorption by up to 0.01 eV (1.1%), a wider cell (where the site was the same) by 0.006 eV (0.5%), and more held layers by 0.04 eV (3.5%), where the percentages are of those energies' mean size. The film is taken to be this form of the crystal, though it may grow in another, or be amorphous.", "method": "Plane-wave PAW DFT in our DFT code. rev-vdW-DF2 made the structures and vibrations, from starts that learned potentials proposed, and r²SCAN+rVV10, optB88-vdW and RPBE are single points on those structures. optB88-vdW is close kin to rev-vdW-DF2, so their agreement shows little, and RPBE has no dispersion, so it binds large fragments too weakly. A star marks what is adsorbed. Each fragment is alone in its cell on a clean face, where a film that grows is crowded and rough. Energies are electronic, with no zero-point energy unless they say so. The slab is Ti24Si48, with its lowest 30 atoms held, in a cell of 1.36 nm² by 22.5 Å, with a dipole correction. Its k-mesh is 2×2 shifted for structures and 3×3 for energies, which are extrapolated from a Gaussian smearing of 0.2 eV. Each energy had a search for lower electronic states. rev-vdW-DF2's also tested for a magnet, and the other methods have spin only where it found one. Wavenumbers are with the slab held still, so by the reduced mass the stretch of a bond to one of its atoms is too low, by up to about half where that atom is much the lighter. Reactants and products are each at their lowest found, and apart, from runs that aren't among those timed here. Atoms count as bonded within 1.22 times the sum of their covalent radii plus 0.1 Å, and hollows of different stacking aren't told apart.", "search": "The learned potential PET-MAD began 18 scans and 40 guesses with the bonds half made, and refined the lowest, which it also tried at 24 other places. Another learned potential climbed from 32 copies of the lowest tops. DFT tried 3 of the lowest paths, and a lower one may exist. Moves between sites and conformers are taken to be faster than the step. One calculator jumped between all these structures, which is the likely cause of any warning on its trajectory's energy.", "known_errors": ["Against 15 barriers of small molecules on Ru, Rh, Ir and NiAl, derived from measurements (three are those of functionals that match molecular beams, one of them RPBE), the mean absolute error was 0.41 eV (46% of the mean size) in rev-vdW-DF2, 0.50 (55%) in r²SCAN+rVV10, 0.35 (39%) in optB88-vdW and 0.16 (18%) in RPBE. On average rev-vdW-DF2 put the 7 from the gas 0.56 eV (77%) too low, the 5 splittings on the surface 0.29 eV (31%) too low and the 3 recombinations 0.28 eV (22%) too high. In rev-vdW-DF2, 29 differences between them of over 0.2 eV (0.87 on average) were 58% off, and 86% had the right sign. So rev-vdW-DF2 missed our pass mark (0.2 eV and 25%, with differences under 50% off and 85% right in sign). RPBE met it. Trends between faces are barely tested. No measured case had a halogen, a precursor or a large ligand, or was on Mo or a silicide.", "A random 162 steps were searched again on PET-MAD alone, about three times as hard and from another seed. In rev-vdW-DF2 its top was over 0.1 eV lower (about 14% of a typical barrier) in 24, and that much higher in 11. Only 10 of the lower ones were converged saddles that lead to the products, and those were at most 0.5 eV lower.", "As a test of the program alone, VASP made r²SCAN+rVV10 single points on the same structures for 1099 steps of smaller fragments without spin. Its barriers differed from our DFT code's by a mean 0.004 eV (0.6% of their mean size), and by at most 0.03."], "outcome": "The top is a saddle that was converged on DFT's forces, with a negative curvature along its mode. DFT relaxations from its two sides gave the structures before and after it. Those could stop at 0.05 eV/Å, so either may be a shelf and no true minimum.", "top_above_the_reactants_eV": {"rev-vdW-DF2": 0.05, "r²SCAN+rVV10": 0.08, "optB88-vdW": 0.05, "RPBE": 0.12, "range": "0.07 eV, of values near zero (0.03 eV without RPBE)"}, "reaction_energy_eV": {"rev-vdW-DF2": -0.25, "r²SCAN+rVV10": -0.29, "optB88-vdW": -0.21, "RPBE": -0.18, "range": "0.11 eV, 47% of their mean size (0.08 eV without RPBE)", "signs": "agree"}, "rates": {"about": "By transition-state theory, at kT/h over the highest in free energy of the top and the two sides, with no tunnelling, diffusion or count of equivalent paths. Where two fragments meet, a constant is per site, and is to be multiplied by both coverages. The adsorbate's atoms vibrate harmonically on a rigid slab, with imaginary modes and those under 50 cm⁻¹ raised to that, which understates the entropy of what is loosely bound.", "°C": [200, 300, 400], "forward": {"rev-vdW-DF2_zero_point_change_to_the_top_eV": -0.08, "rev-vdW-DF2_prefactor_over_the_top_at_300_°C_per_s": "5.6e+11", "log10_rate_constant_per_s": {"rev-vdW-DF2": [12.1, 12.0, 11.9], "r²SCAN+rVV10": [11.7, 11.7, 11.7], "optB88-vdW": [12.1, 12.0, 11.9], "RPBE": [11.3, 11.3, 11.4], "range": [0.8, 0.7, 0.5], "range_without_RPBE": [0.4, 0.3, 0.2]}}, "backward": {"rev-vdW-DF2_zero_point_change_to_the_top_eV": -0.08, "rev-vdW-DF2_prefactor_over_the_top_at_300_°C_per_s": "3.3e+12", "log10_rate_constant_per_s": {"rev-vdW-DF2": [10.2, 10.6, 10.9], "r²SCAN+rVV10": [9.4, 9.9, 10.3], "optB88-vdW": [10.7, 11.0, 11.2], "RPBE": [10.1, 10.5, 10.8], "range": [1.3, 1.1, 0.9], "range_without_RPBE": [1.3, 1.1, 0.9]}}}, "in_rev-vdW-DF2": {"apart": {"H2O*": "O to 1 Ti", "O*": "O to 1 Si and 1 Ti", "OH*": "O to 1 Si and 1 Ti"}, "along_the_path": {"before": {"eV_against_the_top_on_the_structures_mesh": -0.03, "parting_O1–H2_Å": 1.02, "forming_H2–O4_Å": 1.58, "bonded": "O to 1 Si; O to 1 Si and 1 Ti"}, "top": {"eV_against_the_top_on_the_structures_mesh": 0.0, "parting_O1–H2_Å": 1.15, "forming_H2–O4_Å": 1.29, "bonded": "O to 1 Si; O to 1 Si and 1 Ti"}, "after": {"eV_against_the_top_on_the_structures_mesh": -0.14, "parting_O1–H2_Å": 1.62, "forming_H2–O4_Å": 1.01, "bonded": "O to 1 Si; O to 1 Si and 1 Ti"}}, "at_the_top": {"bonds_to_the_slab_Å": {"O1–Si(s)": [1.9], "O4–Si(s)": [1.66], "O4–Ti(s)": [2.12]}, "own_bonds_Å": {"O1–H2": 1.15, "O1–H3": 0.98}, "bader_charge_e": -1.56, "bader_charges_e": {"O1": -1.29, "H2": 0.62, "H3": 0.57, "O4": -1.46}, "work_function_eV": {"clean": 4.68, "with_it": 4.44}, "d_band_centre_of_the_bonded_atoms_when_clean_eV": 1.13, "largest_move_of_a_slab_atom_Å": 0.3, "wavenumbers_cm-1": "408i 118 186 294 466 493 539 786 898 1285 1573 3634", "structure_Å": "O1 0.00 0.00 1.47; H2 -1.08 0.38 1.39; H3 0.54 0.62 1.99; O4 -2.21 0.77 0.90; Si(s) 0.47 -0.08 -0.36; Ti(s) -1.50 1.54 -0.95; Si(s) -3.04 -0.42 0.07"}}, "run_times": ["a search for a fragment's poses with the learned potential PET-MAD (75 atoms): 189 s on 16 vCPUs (AMD EPYC).", "a search for a step's saddles with the learned potential PET-MAD (76 atoms): 1,027 s on 16 vCPUs (Intel Xeon).", "rev-vdW-DF2 search for a saddle and its ends in our DFT code, with the learned potential PET-MAD choosing the steps (76 atoms): 356 s on 16 vCPUs (AMD EPYC).", "rev-vdW-DF2 relaxation of a slab in our DFT code (72 atoms): 25 s on 16 vCPUs (AMD EPYC).", "rev-vdW-DF2 single point on a slab in our DFT code, with a search for lower electronic states, 3 runs (72 to 76 atoms): 15 to 228 s each on 16 vCPUs (AMD EPYC).", "r²SCAN+rVV10 single point on a slab in our DFT code, with a search for lower electronic states, 2 runs (72 to 76 atoms): 68 to 162 s each on 16 vCPUs (AMD EPYC, Intel Xeon).", "optB88-vdW single point on a slab in our DFT code, with a search for lower electronic states, 2 runs (72 to 76 atoms): 23 to 32 s each on 16 vCPUs (AMD EPYC).", "RPBE single point on a slab in our DFT code, with a search for lower electronic states, 2 runs (72 to 76 atoms): 31 to 44 s each on 16 vCPUs (AMD EPYC, Intel Xeon).", "searches for saddles and their ends with a learned potential, and not DFT (76 atoms): 6 s on one shared H100.", "rev-vdW-DF2 force constants of an adsorbate by finite differences in our DFT code (76 atoms): 251 s on 16 vCPUs (AMD EPYC)."]}